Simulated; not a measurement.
{"formula": "C20H13N3S", "space_group": "P-1", "property": "relaxed structure and formation energy", "method": {"name": "r²SCAN+rVV10", "program": "dft", "known_error": "On molecular and organic crystals with hydrogen in our tests, none with a Hubbard U, it put 14 formation energies 0.1 eV per atom below their measured enthalpies, and made volumes 5% too small, on average. Its competing phases and elements may have used any of our builds. Put on one zero, their energies agreed within 0.13 meV per atom in nine of ten, but about one magnetic run in fifty ended in another state."}, "notes": ["The hull is built from a list of measured and predicted phases of these elements, in the same method. Most of those were relaxed by a learned potential and then loosely by DFT, which in a few left the potential's cell as it was.", "The formation energy leaves out zero-point energy, which matters with so much hydrogen.", "The cohesive energy is relative to free atoms, and not to free molecules.", "An organic compound can lie far above the hull and still keep, since its bonds change only over high barriers.", "The groups are judged by their atoms' distances, and leave out bonds to metals.", "A label such as C1 counts that element's sites, in the structure's order.", "The formation energy is relative to graphite, H₂ molecules, N₂ molecules and orthorhombic S₈.", "Our list of phases has no other structure of this formula, so none was compared.", "In a crystal of molecules, the gap in r²SCAN+rVV10 was typically 35 to 45% narrower than by G₀W₀ in our tests."], "structure": {"cell": {"a": 8.006, "b": 9.76, "c": 10.168, "alpha": 75.33, "beta": 79.49, "gamma": 84.21}, "sites": [["C", "2i", -0.0013, 0.1452, 0.2965], ["C", "2i", 0.0119, 0.5291, 0.1827], ["C", "2i", 0.0281, 0.1843, 0.1522], ["C", "2i", 0.0272, 0.6742, 0.3406], ["C", "2i", 0.0627, 0.4121, 0.7066], ["C", "2i", 0.0646, 0.8704, 0.9229], ["C", "2i", 0.1223, 0.9503, 0.6307], ["C", "2i", 0.1772, 0.5562, 0.1175], ["C", "2i", 0.1878, 0.9663, 0.8522], ["C", "2i", 0.1943, 0.7045, 0.2761], ["C", "2i", 0.2154, 0.0052, 0.7064], ["C", "2i", 0.2669, 0.6446, 0.1639], ["C", "2i", 0.301, 0.042, 0.8967], ["C", "2i", 0.3086, 0.7907, 0.3062], ["C", "2i", 0.3872, 0.1829, 0.5283], ["C", "2i", 0.393, 0.1242, 0.7819], ["C", "2i", 0.4363, 0.1907, 0.3008], ["C", "2i", 0.4625, 0.7968, 0.2218], ["C", "2i", 0.4826, 0.3864, 0.3833], ["C", "2i", 0.4937, 0.3259, 0.2721], ["H", "2i", 0.0295, 0.2818, 0.5726], ["H", "2i", 0.0409, 0.8414, 0.0344], ["H", "2i", 0.0598, 0.5401, 0.8513], ["H", "2i", 0.0717, 0.1911, 0.3528], ["H", "2i", 0.1246, 0.2584, 0.0986], ["H", "2i", 0.1445, 0.9801, 0.5196], ["H", "2i", 0.192, 0.4345, 0.6568], ["H", "2i", 0.2344, 0.5102, 0.0321], ["H", "2i", 0.2781, 0.8467, 0.3877], ["H", "2i", 0.3196, 0.0316, 1.0014], ["H", "2i", 0.433, 0.1381, 0.219], ["H", "2i", 0.4601, 0.6168, 0.832], ["H", "2i", 0.4846, 0.5049, 0.63], ["N", "2i", 0.3404, 0.1043, 0.6639], ["N", "2i", 0.3832, 0.1174, 0.429], ["N", "2i", 0.4278, 0.316, 0.5122], ["S", "2i", 0.4726, 0.6972, 0.0997]], "relaxed_in": "r²SCAN+rVV10", "before_relaxation": {"source": "a measured one from the Crystallography Open Database", "space_group": "P-1", "cell": {"a": 8.301, "b": 10.011, "c": 10.161, "alpha": 76.21, "beta": 79.04, "gamma": 87.82}, "sites": [["C", "2i", 0.0007, 0.1447, 0.2918], ["C", "2i", 0.0138, 0.5302, 0.1922], ["C", "2i", 0.0292, 0.1846, 0.1483], ["C", "2i", 0.0307, 0.6833, 0.3378], ["C", "2i", 0.0571, 0.4058, 0.7055], ["C", "2i", 0.064, 0.8678, 0.9255], ["C", "2i", 0.1205, 0.949, 0.6348], ["C", "2i", 0.1751, 0.5553, 0.129], ["C", "2i", 0.1886, 0.963, 0.8541], ["C", "2i", 0.1955, 0.7111, 0.2761], ["C", "2i", 0.2151, 0.0018, 0.7097], ["C", "2i", 0.2655, 0.646, 0.1716], ["C", "2i", 0.3037, 0.0366, 0.8972], ["C", "2i", 0.3101, 0.7998, 0.3027], ["C", "2i", 0.391, 0.1789, 0.53], ["C", "2i", 0.3952, 0.1183, 0.7844], ["C", "2i", 0.44, 0.1897, 0.3026], ["C", "2i", 0.4603, 0.8015, 0.222], ["C", "2i", 0.4854, 0.3795, 0.3878], ["C", "2i", 0.4946, 0.3222, 0.2763], ["H", "2i", 0.0188, 0.2749, 0.5923], ["H", "2i", 0.0449, 0.8407, 0.0213], ["H", "2i", 0.048, 0.5307, 0.8345], ["H", "2i", 0.0652, 0.1824, 0.3394], ["H", "2i", 0.1125, 0.2475, 0.1021], ["H", "2i", 0.138, 0.9758, 0.539], ["H", "2i", 0.1668, 0.4233, 0.6649], ["H", "2i", 0.2228, 0.5127, 0.0594], ["H", "2i", 0.2841, 0.8512, 0.3689], ["H", "2i", 0.3145, 0.0297, 0.988], ["H", "2i", 0.4395, 0.1501, 0.2287], ["H", "2i", 0.464, 0.6285, 0.8129], ["H", "2i", 0.4822, 0.5293, 0.6275], ["N", "2i", 0.3419, 0.0999, 0.6659], ["N", "2i", 0.3876, 0.115, 0.4301], ["N", "2i", 0.4319, 0.3092, 0.5169], ["S", "2i", 0.4684, 0.6959, 0.1081]]}}, "values": {"formation_energy_eV_per_atom": 0.055, "energy_above_hull_meV_per_atom": 224, "cohesive_energy_eV_per_atom": 5.4, "band_gap_eV": 2.55, "gap_is_direct": true, "least_direct_gap_eV": 2.55, "density_g_per_cm3": 1.44, "volume_Å3_per_atom": 10.2, "magnetic_order": "none", "covalent_groups_of_non_metals_per_formula_unit": {"C20H13N3S": 1}, "dimensions_of_bonding": 0, "is_polar": false, "nearest_neighbours_Å": {"C–H": 1.08, "C–N": 1.33, "C–C": 1.36, "C–S": 1.73}, "neighbours": {"C1, C2, C3, C4, C5, C6, C7, C8, C13, C14 and C20": "1 H at 1.08 Å and 2 C at 1.36 to 1.42 Å (C–C–C 108 to 122°)", "C9 and C10": "3 C at 1.40 to 1.42 Å", "C11 and C16": "2 C at 1.37 to 1.44 Å and 1 N at 1.40 to 1.41 Å", "C12 and C18": "2 C at 1.36 to 1.44 Å (122 to 129° apart) and 1 S at 1.73 to 1.75 Å", "C15": "3 N (2 at 1.33 and 1 at 1.40 Å)", "C17 and C19": "1 H at 1.09 Å, 1 N at 1.33 Å and 1 C at 1.38 to 1.39 Å (N–C–C 122°)", "H1, H2, H3, H4, H5, H6, H7, H8, H9, H10, H11, H12 and H13": "1 C at 1.08 to 1.09 Å", "N1": "3 C (2 at 1.40 and 1 at 1.41 Å)", "N2 and N3": "2 C at 1.33 Å (116° apart)", "S": "2 C at 1.73 and 1.75 Å (92° apart)"}, "lowest_mixture_of_other_formulas": [{"formula": "C", "share_of_atoms": 0.527}, {"formula": "(NH4)2S", "space_group": "Fm-3m", "share_of_atoms": 0.297, "formation_energy_eV_per_atom": -0.377, "structure_is_from": "OQMD"}, {"formula": "NH3", "space_group": "P2_13", "share_of_atoms": 0.108, "formation_energy_eV_per_atom": -0.365, "structure_is_from": "the Materials Project"}, {"formula": "CH4", "space_group": "I-43m", "share_of_atoms": 0.068, "formation_energy_eV_per_atom": -0.258, "structure_is_from": "the Materials Project"}], "energy_above_that_mixture_meV_per_atom": 224}, "measured": ["Measured at 293 K: a = 8.301 Å, b = 10.011 Å, c = 10.161 Å, α = 76.21°, β = 79.04° and γ = 87.82° (Qin et al., Chemical Science, 2013; COD 1514675). The relaxed volume is 6.3% smaller. In the measured cell, the relaxed fractional coordinates put every atom but H within 0.12 Å of its measured place, and every H within 0.29 Å. A measured place of H is often rough, above all where it was found with X-rays, which hardly see H and put it too near the atom that it is bonded to."], "notes_on_the_results": {"notes": ["DFT reaches this structure both by itself and after a learned potential has taken the relaxation's first steps. No distortion of lower symmetry was looked for, except any that an order of spins or orbitals brings, so the crystal may be unstable against one.", "Its volume ends 6% smaller than in the measured structure from which it began. The calculation leaves out thermal and zero-point expansion.", "The strongest bonds, judged by their lengths, form separate C₂₀H₁₃N₃S groups, and the shortest contact between those is H–H at 2.17 Å. Between atoms other than H it is N–N at 3.05 Å.", "No moments survive from a start with parallel spins.", "The band gap is direct, at the zone-boundary point k = (0.5, 0, 0.5). The valence bands are as high at a point near k = (0.46, −0.02, 0.22), to within 0.01 eV. Here k is in the reciprocal axes of the conventional cell."]}, "run_times": {"relaxation_and_ground_state": ["The learned potential PET-MAD, first guess at the structure, which DFT may not use (74 atoms): 58 s on 4 vCPUs (AMD EPYC).", "r²SCAN+rVV10 single point, 2 runs (74 atoms, 18 k-points, spin-polarised): 15 s each on 16 vCPUs (AMD EPYC).", "r²SCAN+rVV10 relaxation, 5 runs (74 atoms): from 8 s (8 k-points, 2 steps) to 46 s (18 k-points, 16 steps) on 16 vCPUs (AMD EPYC), summing to 2.2 min.", "r²SCAN+rVV10 single point with band energies, 3 runs (74 atoms, 18 k-points): from 17 s (bands at 32 k-points) to 76 s (bands at 94 k-points) on 16 vCPUs, summing to 1.9 min.", "Together these used 77 vCPU-minutes."]}}